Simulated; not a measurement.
{"formula": "Ca2CuAu4Si3", "space_group": "P-4m2", "property": "Mössbauer parameters", "of": {"nucleus": "197Au"}, "method": {"name": "r²SCAN", "program": "dft", "known_error": "Those of linear gold(I) were 11 to 38% too small, and those of square-planar gold(III) up to 1.9 mm/s off, most of all where the measured one is near zero."}, "notes": ["Spin–orbit coupling is left out, which can move the gradients at and beside Au. In our tests it moved some heavy elements' by next to nothing, and Bi's in Bi₂Se₃ by over half.", "The line was fitted to shifts from −1.47 to +2.45 mm/s, so one outside that range may be further off."], "structure": {"cell": {"a": 4.318, "c": 10.121}, "sites": [["Ca", "2g", 0, 0.5, 0.2472], ["Cu", "1a", 0, 0, 0], ["Au", "1c", 0.5, 0.5, 0.5], ["Au", "1d", 0, 0, 0.5], ["Au", "2g", 0, 0.5, 0.8713], ["Si", "1b", 0.5, 0.5, 0], ["Si", "2g", 0, 0.5, 0.6344]], "relaxed_in": "r²SCAN", "starting_structure": "a calculated one from the Alexandria database"}, "values": {"sites": {"Au1": {"isomer_shift_mm_per_s": null, "quadrupole_splitting_mm_per_s": -0.59, "Vzz_1e21_V_per_m2": -5.54, "asymmetry": 0, "Vzz_axis": "along c"}, "Au2": {"isomer_shift_mm_per_s": null, "quadrupole_splitting_mm_per_s": -0.37, "Vzz_1e21_V_per_m2": -3.53, "asymmetry": 0, "Vzz_axis": "along c"}, "Au3": {"isomer_shift_mm_per_s": null, "quadrupole_splitting_mm_per_s": 2.14, "Vzz_1e21_V_per_m2": 20.0, "asymmetry": 0.27, "Vzz_axis": "at right angles to c"}}}, "ground_state": {"method": "r²SCAN", "program": "dft", "energy_above_hull_meV_per_atom": 41, "magnetic_order": "none"}, "notes_on_the_results": {"notes": ["The parameters are for atoms at rest. Velocities are for the γ ray of 77.3 keV. The splitting has the sign of eQVzz, for the ground level's tabulated quadrupole moment Q of +547 mb (Stone, IAEA, INDC(NDS)-0833, 2021). A site's number counts its element's sites in the structure's order.", "At Au1 the isomer shift comes out as +2.76 mm/s.", "At Au2 the isomer shift comes out as +2.74 mm/s.", "At Au3 the isomer shift comes out as +4.95 mm/s.", "By Löwdin's projections in the DFT code, Au1's d orbitals hold 9.58 electrons, and dxy + dx²−y² − (dxz + dyz)/2 − dz² is +0.01, with z along the axis of Vzz; Au2's d orbitals hold 9.58 electrons, and dxy + dx²−y² − (dxz + dyz)/2 − dz² is +0.02, with z along the axis of Vzz; Au3's d orbitals hold 9.57 electrons, and dxy + dx²−y² − (dxz + dyz)/2 − dz² is −0.07, with z along the axis of Vzz. These counts move charge from anions to cations, so they compare only between sites with like neighbours, and to about 0.03 electron. A positive imbalance makes Vzz more positive, but uneven p orbitals, which aren't counted, often outweigh it.", "The isomer shift is against a source in Pt, from the density at the nucleus by a straight line that is fitted to the measured shifts of 12 sites. It misses those by nearly a fifth of their range, so the shift isn't given as a value."]}, "run_times": {"this_property": ["r²SCAN single point with electric field gradients (10 atoms, 2,048 k-points): 75 s on 4 vCPUs (Intel Xeon).", "r²SCAN single point with electric field gradients on a coarser k-mesh as a check (10 atoms, 968 k-points): 78 s on 4 vCPUs (Intel Xeon).", "r²SCAN single point (10 atoms, 486 k-points): 34 s on 4 vCPUs (AMD EPYC).", "Together these used 12 vCPU-minutes."]}}